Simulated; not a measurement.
{"guest": "C", "face": "γ-TiAl(110)", "about": "C in place of Al, from the face inwards. That bears on whether it gathers at the face of a growing film of TiAl, or is buried in it. The face was cut from the crystal with a = 2.81, c = 4.06 Å, with Al outermost. Its indices are those of the usual four-atom cell, whose a is √2 times that one. In r²SCAN+rVV10 a thinner clean slab has a lower magnetic state, which isn't used.", "method": "Plane-wave PAW DFT in VASP 6.6.1, with its usual datasets at 450 eV. rev-vdW-DF2 made the structures, from the proposals of the learned potential PET-MAD. RPBE, BEEF-vdW and r²SCAN+rVV10 are single points on those, with all lengths scaled to each one's own lattice. The face is an ideal one, in a small cell with no other defect, and energies are electronic unless they say otherwise. The slab is Al30Ti24, 11.2 Å thick with its lowest 18 atoms held, in a cell of 0.68 nm² by 24.7 Å. Its k-mesh is 3×3 for structures and 4×4 shifted for energies, which are extrapolated from a Gaussian smearing of 0.2 eV, and have a dipole correction. The slab's runs have no spin, and each state was tested for a magnet from one start in rev-vdW-DF2. Against rev-vdW-DF2's, lengths are +1.2% in RPBE, +0.4% in BEEF-vdW, +0.0% in r²SCAN+rVV10. The guest is counted from CH4 less 2 H2, in the gas, and the atom that it replaces from solid Al, which needn't be in equilibrium with this compound.", "search": "One Al atom was replaced in each of 3 of its planes. At each site, PET-MAD relaxed 32 starts up to 1.5 Å off the site, and DFT the lowest one or two that stayed within 2.4 Å of it and left the other atoms on theirs. Any structure in which whole planes of the film had slid was set aside, even if lower, since these values are for the unfaulted film. The guest may be lower between the atoms, on top of the face, or where a neighbour has filled the site, none of which is sought here, and nor is any barrier.", "known_errors": ["Our check against measurements, mostly quoted ones, had only lone atoms in pure metals, with no halogen and only two on a lattice site. It added the interstitials' zero-point energies. For the deepest H's energy against the enthalpy of solution in the bulk, in 14 cases (H), rev-vdW-DF2 was off by a mean 0.11 eV (24% of their mean size), and by 21% in the changes between them, which met our mark. The first figure is 42% in RPBE, 52% in BEEF-vdW and 23% in r²SCAN+rVV10. For the face's state against the deepest, beside the enthalpy of segregation, in 15 cases (C, S, Si and H), rev-vdW-DF2 was off by a mean 0.29 eV (23% of their mean size), and by 56% in the changes between them, which missed our mark. The first figure is 25% in RPBE, 25% in BEEF-vdW and 30% in r²SCAN+rVV10. Those on a lattice site were off by 0.70 eV (50%) and 0.75 eV (79%), against measurements that we had marked beforehand as weak.", "In random samples, the differences between a case's states and tops moved by a mean 0.01 eV (1% of their mean size) and at most 0.10 eV, in 174 cases, with two more k-points each way in rev-vdW-DF2. Lone atoms' formation energies then moved by a mean 0.01 eV (1% of their mean size) and at most 0.14 eV, in 171 cases. The Bader charges' grid wasn't tested.", "Our DFT code, a second code with its own datasets, differed on the energies between states and tops by a mean 0.02 eV (1% of their mean size) and at most 0.14 eV, in 122 cases, and in r²SCAN+rVV10 by a mean 0.02 eV (1% of their mean size) and at most 0.15 eV, in 122 cases. It didn't repeat the formation energies.", "On lattice sites, a larger slab moved those differences in rev-vdW-DF2 by a mean 0.11 eV (13% of their mean size) and at most 0.53 eV, in 18 cases, and the formation energies by a mean 0.09 eV (5% of their mean size) and at most 0.59 eV, in 20 cases.", "Between the atoms, a larger slab moved those differences in rev-vdW-DF2 by a mean 0.08 eV (4% of their mean size) and at most 0.37 eV, in 9 cases, and the formation energies by a mean 0.05 eV (4% of their mean size) and at most 0.20 eV, in 9 cases.", "With three times the starts, on the same potential, 1 of 119 states and 1 of 15 tops were new or over 0.05 eV lower."], "sites": [{"site_under_the_outermost_atoms_Å": 0.0, "the_guest_lies": "beside or over the vacancy, rather than in it", "formation_energy_eV": {"rev-vdW-DF2": 2.27, "RPBE": 2.65, "BEEF-vdW": 2.4, "r²SCAN+rVV10": 2.55, "range": "0.38 eV, 15% of their mean size", "signs": "agree"}, "energy_over_that_at_5.5_Å_eV": {"rev-vdW-DF2": -0.78, "RPBE": -0.73, "BEEF-vdW": -0.94, "r²SCAN+rVV10": -0.9, "range": "0.21 eV, 25% of their mean size", "signs": "agree"}, "in_rev-vdW-DF2": {"move_off_the_site_Å": 0.87, "height_over_the_clean_face's_outermost_atoms_Å": -0.87, "nearest_neighbours_Å": {"Al": [2.06], "Ti": [2.2, 2.21, 2.22, 2.22]}, "bader_charge_e": -1.91, "largest_move_of_a_film_atom_Å": 0.32, "it_and_its_neighbours_Å": "C 0.00 0.00 -0.87; Al 0.00 0.00 -2.92; Ti -2.07 0.67 -1.23; Ti 2.07 -0.67 -1.23; Ti 1.24 1.81 -1.24; Ti -1.23 -1.81 -1.24"}}, {"site_under_the_outermost_atoms_Å": 2.7, "the_guest_lies": "beside or over the vacancy, rather than in it", "formation_energy_eV": {"rev-vdW-DF2": 2.88, "RPBE": 3.22, "BEEF-vdW": 3.16, "r²SCAN+rVV10": 3.29, "range": "0.41 eV, 13% of their mean size", "signs": "agree"}, "energy_over_that_at_5.5_Å_eV": {"rev-vdW-DF2": -0.17, "RPBE": -0.16, "BEEF-vdW": -0.18, "r²SCAN+rVV10": -0.15, "range": "0.03 eV, 18% of their mean size", "signs": "agree"}, "in_rev-vdW-DF2": {"move_off_the_site_Å": 2.01, "height_over_the_clean_face's_outermost_atoms_Å": -2.68, "nearest_neighbours_Å": {"Ti": [2.04, 2.04, 2.05, 2.05], "Al": [2.08]}, "bader_charge_e": -2.03, "largest_move_of_a_film_atom_Å": 0.14, "it_and_its_neighbours_Å": "C 0.00 0.00 -2.68; Ti 0.52 -1.32 -1.22; Ti -0.42 1.36 -1.22; Ti -0.45 1.35 -4.16; Ti 0.48 -1.34 -4.16; Al 1.96 0.68 -2.72"}}, {"site_under_the_outermost_atoms_Å": 5.5, "the_guest_lies": "beside or over the vacancy, rather than in it", "formation_energy_eV": {"rev-vdW-DF2": 3.05, "RPBE": 3.38, "BEEF-vdW": 3.34, "r²SCAN+rVV10": 3.44, "range": "0.39 eV, 12% of their mean size", "signs": "agree"}, "in_rev-vdW-DF2": {"move_off_the_site_Å": 2.06, "height_over_the_clean_face's_outermost_atoms_Å": -5.51, "nearest_neighbours_Å": {"Ti": [2.03, 2.03, 2.03, 2.03], "Al": [2.05]}, "bader_charge_e": -2.04, "largest_move_of_a_film_atom_Å": 0.09, "it_and_its_neighbours_Å": "C 0.00 0.00 -5.51; Ti 0.41 -1.37 -4.08; Ti 0.41 -1.37 -6.95; Ti -0.53 1.33 -6.95; Ti -0.53 1.33 -4.08; Al 1.93 0.67 -5.52"}}], "doubts": ["Some of these results are doubtful; see the notes after them."], "notes_on_the_results": {"doubts": ["The state at 2.7 Å isn't the lowest that was found. A structure with one of the film's atoms moved by over 1.5 Å lies 1.19 eV lower, in rev-vdW-DF2 on the structures' mesh, and such structures weren't sought for themselves."]}, "run_times": ["rev-vdW-DF2 single points on a crystal at several volumes in VASP, 2 runs (1 to 2 atoms): 267 to 364 s each on 16 vCPUs (AMD EPYC, Intel Xeon).", "RPBE single points on a crystal at several volumes in VASP, 2 runs (1 to 2 atoms): 19 to 44 s each on 16 vCPUs (AMD EPYC).", "BEEF-vdW single points on a crystal at several volumes in VASP, 2 runs (1 to 2 atoms): 256 to 347 s each on 16 vCPUs (AMD EPYC, Intel Xeon).", "r²SCAN+rVV10 single points on a crystal at several volumes in VASP, 2 runs (1 to 2 atoms): 100 to 143 s each on 16 vCPUs (AMD EPYC).", "a search with the learned potential PET-MAD, 4 runs (54 atoms): 42 to 95 s each on 16 vCPUs (AMD EPYC).", "rev-vdW-DF2 relaxation of a slab in VASP, with the learned potential PET-MAD choosing the steps, 8 runs (54 atoms): 562 to 1,815 s each on 16 vCPUs (AMD EPYC, Intel Xeon).", "rev-vdW-DF2 single point on a slab in VASP, with Bader's charges by critic2, 4 runs (54 atoms): 518 to 651 s each on 16 vCPUs (AMD EPYC, Intel Xeon).", "RPBE, BEEF-vdW and r²SCAN+rVV10 single points on a slab in VASP, 4 runs (54 atoms): 2,168 to 3,130 s each on 16 vCPUs (AMD EPYC, Intel Xeon).", "rev-vdW-DF2 test for spin in VASP, 4 runs (54 atoms): 1,277 to 1,536 s each on 16 vCPUs (AMD EPYC).", "rev-vdW-DF2 relaxation of a molecule, and its single points in four functionals, in VASP, 2 runs (2 to 5 atoms): 132 to 153 s each on 16 vCPUs (AMD EPYC)."]}